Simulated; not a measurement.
{"formula": "GaSe", "space_group": "P6_3mc", "property": "point defect", "of": {"defect": "Ga vacancy", "site": ["Ga", "2a", 0, 0, 0.0756]}, "method": {"name": "HSE06 supercell at one k-point, with the atoms held where r²SCAN+rVV10 left them after a search in PBEsol, and corrected for its size", "program": "VASP 6.6.1, with our DFT code for the band gap and the permittivities, and pydefect 0.10.1 for the correction"}, "notes": ["Only the nearest neighbours are listed, so longer bonds may be left out.", "The remaining notes are on the crystal's structure and ground state.", "The gap in r²SCAN+rVV10 is typically 20 to 30% too narrow, by our tests."], "caution": "Some of these results are doubtful; see the notes after them.", "structure": {"cell": {"a": 3.755, "c": 32.175}, "sites": [["Ga", "2a", 0, 0, 0], ["Ga", "2a", 0, 0, 0.0756], ["Ga", "2b", "1/3", "2/3", 0.2496], ["Ga", "2b", "1/3", "2/3", 0.3252], ["Se", "2a", 0, 0, 0.2137], ["Se", "2a", 0, 0, 0.3612], ["Se", "2b", "1/3", "2/3", 0.464], ["Se", "2b", "1/3", "2/3", 0.6116]], "relaxed_in": "r²SCAN+rVV10", "starting_structure": "a measured one from the Crystallography Open Database"}, "values": {"host_band_gap_eV": 1.86, "stable_charges": null, "transition_levels": [{"charges": "+1/-1", "above_valence_band_eV": null, "below_conduction_band_eV": null}]}, "ground_state": {"method": "r²SCAN+rVV10", "program": "our DFT code", "energy_above_hull_meV_per_atom": 0, "magnetic_order": "none"}, "notes_on_the_results": {"notes": ["Charges from +3 to −1 were calculated, in a supercell of 144 atoms whose images lie 11.3 Å apart. There, at one mean-value k-point, away from Γ, VASP relaxed 17 defect structures with PBEsol, and then, with r²SCAN+rVV10, the best at each charge that the defect held. A relaxation stops, often at its first step in the second functional, once it is predicted to gain under 4 meV more in the first or 8 meV in the second, and that gain is counted. One that runs out of steps may have up to 50 meV left. The size correction (after Kumagai and Oba) uses a static permittivity taken as 6.0 to 10.3 by axis. In our DFT code's perturbation theory with r²SCAN a polar vibration is too near zero in frequency to fix the permittivity, and that vibration is taken as real and very soft. Of three sites it is on the one that is lowest at a charge of +1, by 0.00 and 0.01 eV in PBEsol. Its other charges were started only there, and on another site its levels may differ. Of the four sites that Ga has, only three were calculated.", "VASP then ran HSE06 on three of the defect's structures and on the perfect cell, with the atoms held. Those are the states that were stable in r²SCAN or might become so, and the hybrid hasn't tested any other charge. The valence-band top is the perfect cell's highest level, moved by r²SCAN's step from its k-point to the true top, and the gap of 1.9 eV is HSE06's by our DFT code.", "A carrier is widely spread in the hybrid. In so small a cell its exchange with itself and the size correction then make its level too deep, so that isn't settled.", "As the Fermi level rises through the gap, the defect's charge seems to go from +1 to −1. (+1/−1) isn't settled, and came out 0.10 eV above the valence-band top and 1.76 eV below the conduction-band bottom. It takes more than one electron at once, but there the charge 0 lies 0.01 eV higher, so near that a negative U isn't shown.", "Counting from the valence-band top, the study from r²SCAN+rVV10's energies, in the same gap, has (0/−1) shallow, about 0.062 eV from the valence-band top by a hydrogen-like model. Not all of that study's levels are settled.", "At a charge of +1, one Se atom nearby moves 1.2 Å towards the site, and then has 3 Ga at 2.53 Å. At a charge of −1, its nearest Ga (at first 2.43 Å away) moves about 0.7 Å inwards, and its 3 nearest Se (at first 2.46 Å away) move by up to 0.1 Å outwards and 0.6 Å inwards.", "At a charge of +1 a carrier has a wide orbital, which in so small a cell gains up to 0.04 eV too much by exchange with itself, so it may be bound that much less.", "The study in r²SCAN has these doubts, which the hybrid hasn't tested. A separate search, for the crystal's doping limits, found this defect lower, with a formation energy at the valence-band top of 3.78 eV at a charge of −2 and 5.34 eV at −3, though perhaps on another site. So a stable charge or a level may be missing or wrong here."], "on_the_method": {"known_error": "This sort of defect wasn't checked systematically, but donors' levels deeper than 0.1 eV were 0.3 eV from measured ones on average, and anion vacancies' 0.5 eV."}}, "run_times": {"this_property": ["Our DFT code, r²SCAN single point, 2 runs (16 atoms): 11 s (36 k-points) and 18 s (200 k-points) on 4 vCPUs (AMD EPYC).", "Our DFT code, r²SCAN single point with band energies, 2 runs (16 atoms, 36 k-points): 21 s (bands at 42 k-points) and 29 s (bands at 3 k-points) on 4 vCPUs.", "Our DFT code, HSE06 single point with band energies (16 atoms, 49 k-points, bands at 3 k-points): 3.7 min on 16 vCPUs (Intel Xeon).", "Our DFT code, r²SCAN single point with band energies (16 atoms, 64 k-points, bands at 4 k-points): 18 s on 4 vCPUs (Intel Xeon 6975P-C).", "Our DFT code, r²SCAN DFPT Γ-point phonons, permittivity and Born charges with their ground state (16 atoms, 64 k-points, 288-point k-mesh for the density and further k-points of its own for the field's response): 3.0 min on 16 vCPUs (AMD EPYC).", "pydefect, finite-size charge corrections, 18 runs: 2 to 4 s each on 4 vCPUs, summing to 46 s.", "Its runs, timed or not, include those on the perfect crystal, and the semilocal search for the defect's structures."]}}